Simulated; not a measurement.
{"formula": "(H3O)Nd(SO4)2", "space_group": "P2_1/c", "property": "band gap", "method": {"name": "HSE06, without phonons or spin–orbit coupling", "program": "our DFT code"}, "notes": ["HSE06's band edges were sought on its k-mesh, at points where the ground state's bands lie at or near their edges, and where its own levels pointed to a narrower gap. So a place that symmetry doesn't fix is usually taken from those bands, and is only rough.", "Real 4f levels can lie within the gap, and absorb light below it.", "Coordinates of k are in the reciprocal axes of the conventional cell.", "The remaining notes are on the crystal's structure and ground state.", "The crystal lies 7 meV per atom above another structure of this formula, one from Alexandria in space group P2_1/c too but with its atoms arranged differently.", "A real form can lie above another if it is made at high pressure or temperature. DFT can also misrank two forms, as r²SCAN puts rutile above anatase, and hcp Co above bcc.", "Nd is calculated as trivalent, with its 4f electrons held in the core, so their moment and levels are left out. Its PAW file is pslibrary's, regenerated with an added f projector that was set by agreement with VASP."], "caution": "The crystal's structure or ground state is in some doubt; see the notes after the results.", "structure": {"cell": {"a": 8.597, "b": 6.967, "c": 10.619, "beta": 90.96}, "sites": [["Nd", "4e", 0.0586, 0.1688, 0.3456], ["H", "4e", 0.3525, 0.5304, 0.6601], ["H", "4e", 0.4105, 0.7443, 0.1297], ["H", "4e", 0.4667, 0.071, 0.8672], ["S", "4e", 0.1917, 0.6646, 0.3913], ["S", "4e", 0.2774, 0.3502, 0.0825], ["O", "4e", 0.1005, 0.5093, 0.323], ["O", "4e", 0.1326, 0.6781, 0.5199], ["O", "4e", 0.115, 0.0704, 0.5627], ["O", "4e", 0.1512, 0.6619, 0.8129], ["O", "4e", 0.2645, 0.1949, 0.1791], ["O", "4e", 0.3112, 0.2653, 0.9582], ["O", "4e", 0.3568, 0.6291, 0.392], ["O", "4e", 0.3836, 0, 0.6211], ["O", "4e", 0.4362, 0.628, 0.6662]], "relaxed_in": "r²SCAN+rVV10", "starting_structure": "a measured one from the Crystallography Open Database"}, "values": {"band_gap_eV": 7.56, "gap_type": "indirect", "valence_top_at": "Γ", "conduction_bottom_at": "zone-boundary point k = (0, 0.5, 0)", "least_direct_gap_eV": 7.6, "least_direct_gap_at": "near k = (0, 0.43, 0)"}, "ground_state": {"method": "r²SCAN+rVV10", "program": "our DFT code", "energy_above_hull_meV_per_atom": 7, "band_gap_eV": 6.33, "magnetic_order_without_4f_moments": "none"}, "notes_on_the_results": {"notes": ["The remaining notes are on the crystal's structure and ground state.", "Its volume ends 7% smaller than in the measured structure from which it began. The calculation leaves out thermal and zero-point expansion.", "Started from a learned potential's guess instead, DFT relaxes the crystal into another form, with space group P2_1/c and 10.50 Å³ per atom, which is 12 meV per atom lower, and which the energy above the hull doesn't count."], "on_the_method": {"known_error": "In our tests on 19 crystals other than halides to which it gave over 6 eV, HSE06 missed the measured gap, mostly an edge of absorption, by 0.65 eV on average, and was usually too narrow."}}, "run_times": {"this_property": ["Our DFT code, HSE06 single point with band energies (60 atoms, 12 k-points, bands at 7 k-points): 12 min on 16 vCPUs (AMD EPYC)."]}}